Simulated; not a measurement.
{"formula": "YNiF5", "space_group": "C2/c", "property": "infrared spectrum", "method": {"name": "r²SCAN+U (U = 2.4 eV on Ni), from the harmonic vibrations at Γ and the Born charges, with those charges from Berry phases, and with the electronic permittivity in HSE06", "program": "dft", "known_error": "In our tests of r²SCAN on 200 measured infrared and Raman lines of 41 crystals, half of the frequencies were within 1.6% and nine in ten within 7%, soft ones worst, but no intensity was compared with a measurement; none of those tests was on a magnet."}, "notes": ["In our tests HSE06's electronic permittivity was 5% below the measured one in MnO, and 7 to 25% below PBEsol+U's in four oxides.", "By symmetry, the optical modes are 8Ag + 10Bg, seen in Raman spectra alone; and 10Au + 11Bu, seen in infrared spectra alone.", "Only a few kinds of bond are examined in naming a mode's motion, so it may also stretch others.", "The lines are at their harmonic, transverse frequencies. Stability away from Γ wasn't calculated. Intensities are areas, averaged over directions and for a mole of the formula as it's written. A relative one has the largest as 100, and is null where symmetry forbids the line. Brackets give the direction of the field that is absorbed. Only the main shares of the kinetic energy are given.", "The remaining notes are on the crystal's structure and ground state.", "In our tests on five chlorides and bromides, the gap in r²SCAN with a U was up to 1.5 eV too narrow. We have tested no fluoride, whose gap may be several eV too narrow.", "r²SCAN+U can choose the wrong magnetic order, or give one to a crystal that really has none."], "structure": {"cell": {"a": 8.955, "b": 6.537, "c": 7.511, "beta": 114.64}, "sites": [["Y", "4e", 0, 0.4449, 0.25], ["Ni", "4a", 0, 0, 0], ["F", "4e", 0, 0.1017, 0.25], ["F", "8f", 0.0104, 0.3099, 0.9655], ["F", "8f", 0.2398, 0.026, 0.6242]], "relaxed_in": "r²SCAN+U (U = 2.4 eV on Ni)", "starting_structure": "a calculated one from the Alexandria database"}, "values": {"infrared_active_lines": 21, "strongest_line_cm-1": 497, "its_intensity_km_per_mol": 597, "total_intensity_km_per_mol": 1963, "highest_polar_longitudinal_frequency_cm-1": 639, "lines": [{"frequency_cm-1": 48, "symmetry": "Bg", "relative_intensity": null, "raman_active": true, "kinetic_energy": "F 100%"}, {"frequency_cm-1": 61, "symmetry": "Bg", "relative_intensity": null, "raman_active": true, "kinetic_energy": "F 99%"}, {"frequency_cm-1": 84, "symmetry": "Ag", "relative_intensity": null, "raman_active": true, "kinetic_energy": "F 100%"}, {"frequency_cm-1": 112, "symmetry": "Bu (⊥ b)", "relative_intensity": 9, "raman_active": false, "kinetic_energy": "F 52%, Y 32%, Ni 17%"}, {"frequency_cm-1": 122, "symmetry": "Au (∥ b)", "relative_intensity": 2, "raman_active": false, "kinetic_energy": "F 91%"}, {"frequency_cm-1": 123, "symmetry": "Bu (⊥ b)", "relative_intensity": 4, "raman_active": false, "kinetic_energy": "F 82%"}, {"frequency_cm-1": 143, "symmetry": "Ag", "relative_intensity": null, "raman_active": true, "kinetic_energy": "F 78%, Y 22%"}, {"frequency_cm-1": 152, "symmetry": "Au (∥ b)", "relative_intensity": 13, "raman_active": false, "kinetic_energy": "F 87%"}, {"frequency_cm-1": 160, "symmetry": "Ag", "relative_intensity": null, "raman_active": true, "kinetic_energy": "Y 61%, F 39%"}, {"frequency_cm-1": 179, "symmetry": "Bg", "relative_intensity": null, "raman_active": true, "kinetic_energy": "Y 78%, F 22%"}, {"frequency_cm-1": 179, "symmetry": "Bu (⊥ b)", "relative_intensity": 3, "raman_active": false, "kinetic_energy": "F 62%, Ni 34%"}, {"frequency_cm-1": 190, "symmetry": "Bu (⊥ b)", "relative_intensity": 0, "raman_active": false, "kinetic_energy": "F 73%, Ni 21%"}, {"frequency_cm-1": 199, "symmetry": "Ag", "relative_intensity": null, "raman_active": true, "kinetic_energy": "F 94%"}, {"frequency_cm-1": 199, "symmetry": "Au (∥ b)", "relative_intensity": 1, "raman_active": false, "kinetic_energy": "F 69%, Ni 31%"}, {"frequency_cm-1": 206, "symmetry": "Bg", "relative_intensity": null, "raman_active": true, "kinetic_energy": "F 71%, Y 29%"}, {"frequency_cm-1": 221, "symmetry": "Bu (⊥ b)", "relative_intensity": 16, "raman_active": false, "kinetic_energy": "F 63%, Ni 21%, Y 16%"}, {"frequency_cm-1": 229, "symmetry": "Bu (⊥ b)", "relative_intensity": 11, "raman_active": false, "kinetic_energy": "F 67%, Ni 22%"}, {"frequency_cm-1": 236, "symmetry": "Au (∥ b)", "relative_intensity": 0, "raman_active": false, "kinetic_energy": "Ni 76%, F 15%"}, {"frequency_cm-1": 241, "symmetry": "Bg", "relative_intensity": null, "raman_active": true, "kinetic_energy": "F 94%"}, {"frequency_cm-1": 253, "symmetry": "Bg", "relative_intensity": null, "raman_active": true, "kinetic_energy": "Y 71%, F 29%"}, {"frequency_cm-1": 253, "symmetry": "Au (∥ b)", "relative_intensity": 3, "raman_active": false, "kinetic_energy": "Ni 53%, F 47%"}, {"frequency_cm-1": 269, "symmetry": "Bu (⊥ b)", "relative_intensity": 27, "raman_active": false, "kinetic_energy": "F 62%, Ni 32%"}, {"frequency_cm-1": 275, "symmetry": "Bg", "relative_intensity": null, "raman_active": true, "kinetic_energy": "F 99%"}, {"frequency_cm-1": 276, "symmetry": "Ag", "relative_intensity": null, "raman_active": true, "kinetic_energy": "F 99%"}, {"frequency_cm-1": 281, "symmetry": "Au (∥ b)", "relative_intensity": 5, "raman_active": false, "kinetic_energy": "F 61%, Y 19%, Ni 19%"}, {"frequency_cm-1": 296, "symmetry": "Bu (⊥ b)", "relative_intensity": 0, "raman_active": false, "kinetic_energy": "Ni 62%, Y 31%"}, {"frequency_cm-1": 317, "symmetry": "Au (∥ b)", "relative_intensity": 0, "raman_active": false, "kinetic_energy": "Ni 56%, F 32%"}, {"frequency_cm-1": 353, "symmetry": "Au (∥ b)", "relative_intensity": 69, "raman_active": false, "kinetic_energy": "F 75%, Ni 16%", "motion": "stretches Ni–F"}, {"frequency_cm-1": 361, "symmetry": "Ag", "relative_intensity": null, "raman_active": true, "kinetic_energy": "F 91%"}, {"frequency_cm-1": 370, "symmetry": "Bu (⊥ b)", "relative_intensity": 38, "raman_active": false, "kinetic_energy": "F 86%", "motion": "stretches Ni–F"}, {"frequency_cm-1": 392, "symmetry": "Bg", "relative_intensity": null, "raman_active": true, "kinetic_energy": "F 100%", "motion": "stretches Ni–F"}, {"frequency_cm-1": 419, "symmetry": "Ag", "relative_intensity": null, "raman_active": true, "kinetic_energy": "F 99%", "motion": "stretches Ni–F"}, {"frequency_cm-1": 427, "symmetry": "Au (∥ b)", "relative_intensity": 5, "raman_active": false, "kinetic_energy": "F 92%", "motion": "stretches Ni–F"}, {"frequency_cm-1": 444, "symmetry": "Bg", "relative_intensity": null, "raman_active": true, "kinetic_energy": "F 92%", "motion": "stretches Ni–F"}, {"frequency_cm-1": 489, "symmetry": "Bu (⊥ b)", "relative_intensity": 21, "raman_active": false, "kinetic_energy": "F 85%", "motion": "stretches Ni–F"}, {"frequency_cm-1": 497, "symmetry": "Bu (⊥ b)", "relative_intensity": 100, "raman_active": false, "kinetic_energy": "F 84%", "motion": "stretches Ni–F"}, {"frequency_cm-1": 552, "symmetry": "Au (∥ b)", "relative_intensity": 2, "raman_active": false, "kinetic_energy": "F 91%", "motion": "stretches Ni–F"}, {"frequency_cm-1": 556, "symmetry": "Ag", "relative_intensity": null, "raman_active": true, "kinetic_energy": "F 100%", "motion": "stretches Ni–F"}, {"frequency_cm-1": 563, "symmetry": "Bg", "relative_intensity": null, "raman_active": true, "kinetic_energy": "F 94%", "motion": "stretches Ni–F"}]}, "ground_state": {"method": "r²SCAN+U", "program": "dft", "energy_above_hull_meV_per_atom": 69, "magnetic_order": "antiferromagnetic"}, "notes_on_the_results": {"notes": ["The Born charges, as means over directions and each element's atoms, are 3.64 for Y, 2.20 for Ni and −1.17 for F. A line's dipole needn't follow from the mean Born charges, since their principal values run from −2.17 to −0.58 for F."]}, "run_times": {"this_property": ["r²SCAN+U finite-difference Γ-point phonons with their ground state (14 atoms, 48 k-points, spin-polarised): 3.2 min on 16 vCPUs (AMD EPYC).", "r²SCAN+U single point with Berry-phase polarisation, 22 runs (14 atoms, 48 k-points, spin-polarised): 18 to 35 s each on 4 vCPUs, summing to 9.8 min.", "HSE06 single point (14 atoms, 16 k-points, spin-polarised): 14 s on 16 vCPUs (AMD EPYC).", "HSE06 DFPT permittivity and Born charges with their ground state (14 atoms, 16 k-points, further k-points of its own for the field's response, spin-polarised): 3.4 min on 16 vCPUs (AMD EPYC).", "Together these used 2.5 vCPU-hours."]}}